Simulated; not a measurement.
{"material": "amorphous Si₇₆Zr₂₄ oxynitride with 76% N", "family": "silicate glasses and oxynitrides", "design": {"base": "Si", "second": "Zr", "second_percent": 24, "third": null, "third_percent": 0, "fourth": null, "fourth_percent": 0, "nitrogen": 76}, "nominal_atomic_percent": {"N": 44.97, "O": 14.2, "Si": 31.03, "Zr": 9.8}, "method": "One cell of this glass, which learned potentials quenched from the melt and DFT then relaxed. One cell's values scatter about the glass's. Springs kept the hot anions from pairing. So fast a quench leaves more disorder than a real glass has, and the composition may really crystallise or unmix. VASP then calculated the cells in r²SCAN+rVV10 at one k-point, without spin. A cell counts as relaxed if no force is over 0.15 eV/Å. A learned potential proposes how the ions follow a strain or a field, and directions in which it slides are pinned. That can leave one cell's modulus a fifth too high. The moduli are Voigt's averages, an upper bound. Neighbours are counted within 1.32 times the cation's usual distance to its three nearest anions, and their means are over the cations. The mean bond length averages each kind of bond's median. The formation energy is from the elements' crystals and molecules, whose runs had their own cutoff and k-meshes, with no correction. The electrons' responses are plain r²SCAN's. The spectrum is of independent electrons on a finer mesh, with the empty bands raised by HSE06's shift. Tauc's line is fitted where α is 30,000 to 200,000 per cm, and no gap is given where it ends well below the cells' lowest transitions. The index is at 633 nm, from ε∞ in a finite field, with that spectrum's dispersion.", "check_against_measurements": {"summary": "Against measurements on dense films and bulk glasses of oxides and oxynitrides, this method's mean error, and its root-mean-square error in a change, were: density 1% low and 5% (45 cases); Young's modulus 18% low and 21% (29 cases); index 1% high and 3% (34 cases); dielectric constant κ 3% low and 37% (76 cases); Tauc gap 13% low and 23% (31 cases, and 1 with no value). Over amorphous materials of all sorts, they were 1% high and 2% for 50 bond lengths, and 1% high and 13% for 53 coordination numbers. No formation energy or thermal conductivity was compared.", "properties": {"density": {"bar": "met", "least_change_taken_as_resolved": "12%"}, "Young's modulus": {"bar": "missed, with an error in a change of 21% (23% among films), against a bar of 11% and 64% for predicting no change", "least_change_taken_as_resolved": "26%"}, "refractive index": {"bar": "missed, with an error in a change of 4.1% among films, against a bar of 3.5% and 19% for predicting no change", "least_change_taken_as_resolved": "7%"}, "dielectric constant κ": {"bar": "missed, with an error in a change of 37% (45% among films), against a bar of 15% and 90% for predicting no change", "least_change_taken_as_resolved": "45%"}, "Tauc gap": {"bar": "missed, with an error in a change of 23%, against a bar of 9% and 39% for predicting no change", "least_change_taken_as_resolved": "26%"}, "mean bond length": {"bar": "missed, with an error in a change of 2.7% among films, against a bar of 2% and 22% for predicting no change", "least_change_taken_as_resolved": "4%"}, "mean coordination number": {"bar": "missed, with an error in a change of 13% (15% among films), against a bar of 10% and 69% for predicting no change", "least_change_taken_as_resolved": "17%"}}}, "atoms_in_the_cell": {"N": 44, "O": 14, "Si": 31, "Zr": 9}, "density_g_per_cm3": 3.698, "youngs_modulus_gpa": 194.33, "mean_coordination": 4.45, "mean_bond_length_angstrom": 1.878, "formation_energy_ev_per_atom": -1.613, "static_dielectric_constant": 12.404, "refractive_index": 2.157, "tauc_gap_ev": 3.174, "bulk_modulus_gpa": 134.264, "shear_modulus_gpa": 77.19, "electronic_dielectric_constant": 4.451, "hse06_gap_between_levels_at_gamma_ev": 3.117, "failures": [], "structure_from_the_learned_potential": {"cubic_cell_side_angstrom": 10.446, "positions_angstrom": {"N": [[5.044, 4.077, 0.434], [3.107, 0.796, 8.912], [9.765, 6.429, 8.971], [9.746, 2.752, 3.882], [5.329, 7.478, 6.974], [3.233, 2.149, 2.666], [4.865, 9.338, 9.084], [8.857, 2.604, 8.853], [6.158, 6.156, 1.676], [3.803, 4.755, 3.775], [3.302, 6.382, 1.618], [4.888, 8.769, 1.613], [7.894, 8.467, 0.411], [3.286, 3.527, 7.939], [7.366, 5.31, 9.573], [0.69, 1.55, 1.265], [6.239, 10.19, 6.827], [6.533, 5.308, 4.793], [1.071, 1.788, 8.331], [0.536, 4.167, 7.453], [7.232, 0.124, 9.423], [9.862, 9.971, 9.609], [7.234, 2.719, 0.245], [4.915, 0.997, 0.751], [8.644, 0.82, 1.15], [0.554, 6.649, 6.424], [0.09, 9.045, 1.496], [2.101, 3.082, 5.345], [2.756, 7.178, 8.458], [5.491, 1.964, 8.666], [5.298, 0.055, 3.524], [4.87, 6.482, 9.665], [1.08, 9.308, 7.621], [2.443, 3.334, 0.006], [10.443, 8.83, 4.86], [1.615, 4.025, 2.559], [8.278, 0.449, 4.726], [2.464, 9.235, 0.202], [9.647, 4.249, 0.405], [1.485, 6.729, 3.553], [7.733, 8.093, 8.179], [4.837, 7.509, 3.775], [8.147, 8.586, 2.998], [8.373, 5.389, 7.044]], "O": [[5.936, 2.284, 3.048], [1.176, 6.415, 0.234], [2.906, 5.556, 6.354], [2.101, 0.342, 6.044], [7.61, 2.879, 5.652], [5.847, 4.288, 7.115], [2.535, 8.132, 5.779], [2.838, 9.442, 3.366], [9.357, 6.607, 1.487], [4.895, 2.164, 6.036], [9.406, 6.267, 4.359], [7.654, 8.328, 5.476], [9.789, 1.769, 6.483], [7.717, 4.35, 2.607]], "Si": [[0.302, 7.064, 4.731], [2.435, 5.51, 2.874], [5.966, 5.539, 0.049], [4.858, 2.983, 7.42], [9.025, 1.958, 5.085], [6.714, 8.523, 6.807], [10.088, 5.822, 0.183], [1.341, 9.331, 5.911], [10.205, 2.617, 7.781], [1.937, 2.67, 1.493], [5.831, 0.223, 8.403], [4.424, 9.101, 3.285], [8.079, 6.418, 8.461], [4.685, 1.324, 2.491], [8.192, 1.424, 9.99], [10.243, 0.193, 0.79], [7.193, 4.438, 6.137], [8.286, 3.87, 9.911], [2.153, 3.999, 6.666], [4.503, 7.692, 8.519], [5.571, 2.488, 10.336], [1.841, 0.406, 7.724], [2.175, 6.968, 6.877], [2.481, 2.41, 9.062], [9.064, 8.23, 1.618], [8.324, 9.216, 9.39], [8.711, 9.259, 4.535], [10.081, 5.587, 7.366], [4.825, 7.126, 2.025], [3.753, 10.184, 10.11], [2.667, 3.32, 3.859]], "Zr": [[6.745, 9.829, 1.382], [4.747, 6.188, 5.315], [6.264, 1.016, 5.158], [9.288, 2.808, 2.058], [3.067, 5.435, 10.101], [7.772, 6.219, 3.33], [1.013, 8.413, 9.458], [5.596, 4.198, 2.634], [1.929, 8.274, 2.067]]}}, "structure_relaxed_by_dft": {"cubic_cell_side_angstrom": 10.437, "positions_angstrom": {"N": [[5.05, 4.076, 0.458], [3.117, 0.791, 8.89], [9.742, 6.418, 8.959], [9.748, 2.786, 3.891], [5.314, 7.464, 6.972], [3.199, 2.107, 2.684], [4.863, 9.32, 9.084], [8.844, 2.603, 8.831], [6.149, 6.148, 1.696], [3.805, 4.755, 3.769], [3.279, 6.408, 1.622], [4.891, 8.756, 1.624], [7.881, 8.461, 0.405], [3.286, 3.536, 7.94], [7.351, 5.297, 9.563], [0.689, 1.537, 1.265], [6.221, 10.177, 6.816], [6.529, 5.28, 4.748], [1.076, 1.794, 8.328], [0.532, 4.163, 7.445], [7.204, 0.119, 9.425], [9.833, 9.977, 9.591], [7.237, 2.705, 0.242], [4.894, 0.985, 0.746], [8.632, 0.818, 1.162], [0.559, 6.643, 6.424], [0.087, 9.031, 1.472], [2.116, 3.081, 5.346], [2.752, 7.163, 8.455], [5.489, 1.974, 8.659], [5.297, 0.059, 3.529], [4.857, 6.472, 9.673], [1.074, 9.311, 7.624], [2.464, 3.317, 0.017], [10.43, 8.822, 4.863], [1.627, 4.027, 2.55], [8.27, 0.451, 4.717], [2.462, 9.232, 0.196], [9.642, 4.234, 0.4], [1.49, 6.739, 3.553], [7.721, 8.083, 8.159], [4.828, 7.503, 3.791], [8.15, 8.577, 2.992], [8.358, 5.378, 7.027]], "O": [[5.926, 2.273, 2.995], [1.18, 6.384, 0.209], [2.91, 5.551, 6.348], [2.093, 0.354, 6.04], [7.598, 2.87, 5.644], [5.826, 4.308, 7.077], [2.523, 8.136, 5.777], [2.84, 9.453, 3.368], [9.346, 6.601, 1.477], [4.898, 2.173, 6.026], [9.407, 6.255, 4.374], [7.628, 8.325, 5.456], [9.781, 1.753, 6.477], [7.746, 4.355, 2.597]], "Si": [[0.316, 7.058, 4.738], [2.437, 5.513, 2.872], [5.957, 5.532, 0.068], [4.856, 2.992, 7.417], [9.028, 1.954, 5.073], [6.693, 8.511, 6.799], [10.078, 5.804, 0.176], [1.33, 9.335, 5.909], [10.196, 2.612, 7.77], [1.934, 2.654, 1.501], [5.811, 0.227, 8.389], [4.427, 9.094, 3.301], [8.052, 6.407, 8.448], [4.658, 1.311, 2.487], [8.197, 1.41, 9.966], [10.222, 0.192, 0.787], [7.188, 4.435, 6.108], [8.278, 3.862, 9.9], [2.146, 3.996, 6.665], [4.498, 7.675, 8.52], [5.567, 2.495, 10.339], [1.842, 0.413, 7.719], [2.176, 6.963, 6.875], [2.488, 2.405, 9.055], [9.052, 8.225, 1.605], [8.305, 9.205, 9.369], [8.702, 9.253, 4.526], [10.067, 5.584, 7.355], [4.815, 7.113, 2.038], [3.758, 10.184, 10.102], [2.672, 3.311, 3.856]], "Zr": [[6.71, 9.824, 1.354], [4.738, 6.164, 5.318], [6.261, 1.013, 5.158], [9.285, 2.793, 2.059], [3.073, 5.405, 10.111], [7.792, 6.251, 3.331], [1.023, 8.406, 9.449], [5.677, 4.208, 2.699], [1.926, 8.29, 2.076]]}}, "run_times": ["melt and quench on the learned potential PET-MAD-S 1.6 (with VASP's single points, to correct its pressure), 6 runs (98 atoms): 4,776 to 6,876 s each on 4 vCPUs (AMD EPYC, Intel Xeon).", "r²SCAN+rVV10 relaxation in VASP, 6 runs (98 atoms): 197 to 542 s each on 16 vCPUs (AMD EPYC, Intel Xeon).", "r²SCAN response to a field in VASP, 4 runs (98 atoms): 767 to 1,526 s each on 16 vCPUs (AMD EPYC, Intel Xeon).", "r²SCAN+rVV10 force constants in VASP, 4 runs (98 atoms): 515 to 643 s each on 16 vCPUs (AMD EPYC).", "r²SCAN+rVV10 elastic constants in VASP, 6 runs (98 atoms): 621 to 1,432 s each on 16 vCPUs (AMD EPYC, Intel Xeon).", "HSE06 levels in VASP, 4 runs (98 atoms): 146 to 770 s each on 16 vCPUs (AMD EPYC, Intel Xeon).", "r²SCAN optical spectrum in VASP, 4 runs (98 atoms): 420 to 660 s each on 16 vCPUs (AMD EPYC, Intel Xeon)."]}